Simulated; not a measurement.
{"formula": "Cs2CdGe3Se8", "space_group": "P2_12_12_1", "property": "relaxed structure and ground state", "method": {"name": "r²SCAN", "program": "VASP 6.6.1", "in_general": "The crystal is relaxed with density functional theory in VASP, a plane-wave PAW code, using r²SCAN, a meta-GGA functional, with spin. DFT starts from a learned potential's guess (PET-MAD or PET-OMat) where that lies near the starting structure, and from the starting structure too where the guess goes far. A few collinear magnetic orders are tried wherever a moment survives, and the relaxation keeps the starting symmetry unless such an order lowers it. All this is at 0 K, for perfectly ordered crystals, without zero-point energy, spin–orbit coupling, a Hubbard U or long-range dispersion forces. VASP gives the energies, forces and stresses, and our own optimiser moves the atoms and the cell, with the stress corrected for the finite cutoff."}, "structure": {"cell": {"a": 7.789, "b": 13.163, "c": 18.028}, "sites": [["Cs", "4a", 0.2208, 0.1995, 0.3477], ["Cs", "4a", 0.2449, 0.1236, 0.9476], ["Cd", "4a", 0.0166, -0.0023, 0.6521], ["Ge", "4a", 0.0194, 0.5314, 0.345], ["Ge", "4a", 0.2316, 0.5503, 0.6767], ["Ge", "4a", 0.244, 0.5545, 0.0174], ["Se", "4a", 0.0012, 0.9226, 0.2637], ["Se", "4a", 0.0013, 0.4123, 0.4479], ["Se", "4a", 0.0049, 0.1228, 0.7676], ["Se", "4a", 0.0092, 0.1165, 0.5319], ["Se", "4a", 0.2065, 0.3755, 0.6381], ["Se", "4a", 0.2246, 0.1331, 0.1515], ["Se", "4a", 0.2342, 0.379, 0.0543], ["Se", "4a", 0.2402, 0.3662, 0.8429]], "relaxed_in": "r²SCAN", "starting_structure": "a measured one from the Crystallography Open Database", "before_relaxation": {"space_group": "P2_12_12_1", "cell": {"a": 7.705, "b": 12.682, "c": 17.821}, "sites": [["Cs", "4a", 0.2319, 0.1877, 0.3469], ["Cs", "4a", 0.2455, 0.1227, 0.9483], ["Cd", "4a", 0.0206, 0.0009, 0.6529], ["Ge", "4a", 0.0205, 0.527, 0.3455], ["Ge", "4a", 0.2355, 0.5508, 0.6759], ["Ge", "4a", 0.2397, 0.5618, 0.0166], ["Se", "4a", 0.002, 0.9136, 0.2626], ["Se", "4a", 0.0029, 0.4026, 0.4477], ["Se", "4a", 0.0079, 0.1244, 0.7716], ["Se", "4a", 0.0149, 0.1254, 0.5337], ["Se", "4a", 0.2187, 0.3691, 0.6398], ["Se", "4a", 0.2219, 0.1349, 0.1502], ["Se", "4a", 0.2316, 0.3803, 0.0514], ["Se", "4a", 0.2381, 0.3667, 0.8421]]}}, "values": {"volume_Å3_per_atom": 33.0, "density_g_per_cm3": 4.41, "formation_energy_eV_per_atom": -0.756, "cohesive_energy_eV_per_atom": 3.21, "band_gap_eV": 1.96, "least_direct_gap_eV": 1.97, "magnetic_order": "none"}, "measured": ["Measured at an unlisted temperature: a = 7.705 Å, b = 12.682 Å and c = 17.821 Å (Morris et al., Chemistry of Materials, 2013; COD 4001810). The relaxed volume is 6.1% larger. In the measured cell, the relaxed fractional coordinates put every atom within 0.18 Å of its measured place. One Cs atom's nearest Cs in the measured crystal lies at 4.33 Å, and in the relaxed one those two lie 4.63 Å apart. Either the calculation or the measurement may be at fault, since published coordinates are often much less sure than the cell."], "notes_on_the_results": {"notes": ["Relaxed Cs₂CdGe₃Se₈: space group P2_12_12_1, 56 atoms in the primitive cell, 33.00 Å³ per atom, 4.41 g/cm³", "Neighbours: Cs1 has 10 Se at 3.64 to 4.53 Å and 5 Ge at 4.46 to 4.76 Å [1 more Se at 4.96 Å]. Cs2 has 9 Se at 3.68 to 4.00 Å. Cd has 4 Se (2 at 2.65, 1 at 2.66 and 1 at 2.67 Å) [CdSe₄ tetrahedron, angles 99 to 116°]. Ge1, Ge2 and Ge3 have 4 Se at 2.30 to 2.43 Å [GeSe₄ tetrahedron, angles 97 to 117°]. Se1 and Se7 have 2 Ge at 2.39 to 2.43 Å (83 to 103° apart) and 3 Cs at 3.81 to 4.30 Å. Se2 has 2 Ge at 2.39 and 2.43 Å (104° apart) and 3 Cs (1 at 3.75, 1 at 3.87 and 1 at 4.53 Å). Se3 and Se6 have 1 Ge at 2.30 to 2.33 Å, 1 Cd at 2.65 to 2.66 Å (Ge–Se–Cd 96 to 104°) and 2 Cs at 3.64 to 3.83 Å. Se4 has 1 Ge at 2.31 Å, 1 Cd at 2.67 Å (Ge–Se–Cd 97°) and 3 Cs (1 at 3.86, 1 at 3.95 and 1 at 4.00 Å). Se5 has 2 Ge at 2.39 and 2.41 Å (83° apart) and 2 Cs at 3.92 and 4.13 Å. Se8 has 1 Ge at 2.31 Å, 1 Cd at 2.65 Å (Ge–Se–Cd 103°) and 1 Cs at 3.71 Å. The shortest Ge–Ge distance is 3.19 Å and Cd–Ge 3.71 Å.", "Formation energy: −0.756 eV per atom, from bcc Cs (space group Im-3m), hcp Cd (space group P6_3/mmc), Ge (space group Fd-3m) and trigonal Se (space group P3_121).", "Magnetism: no moments survive from a start with parallel spins.", "Band gap (r²SCAN): 1.96 eV, indirect, from a point near k = (0, 0.33, 0) to Γ. At their nearest, the two edges' k-points lie 0.16 Å⁻¹ apart. The least direct gap is 1.97 eV, at Γ. Here k is in the reciprocal axes of the conventional cell."]}, "run_times": {"this_calculation": ["The learned potential PET-MAD, first guess at the structure, which DFT may not use (56 atoms): 22 s on 4 vCPUs (AMD EPYC).", "VASP, r²SCAN single point, 2 runs (56 atoms): 23 min (4 k-points, spin-polarised, light settings) and 27 min (12 k-points) on 16 vCPUs (Intel Xeon).", "The learned potential PET-OMat, finite-difference Hessian to precondition DFT's relaxation (56 atoms): 22 s on 4 vCPUs (AMD EPYC).", "VASP, r²SCAN relaxation (56 atoms, 4 k-points, 10 steps): 1.8 h on 16 vCPUs (Intel Xeon).", "VASP, r²SCAN single point with band energies (56 atoms, 6 k-points, bands at 53 k-points): 2.6 h on 16 vCPUs (Intel Xeon).", "Together these used 83 vCPU-hours."]}}